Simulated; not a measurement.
{"formula": "LaVO4", "space_group": "P2_1/c", "property": "point defect", "of": {"defect": "La on V's site"}, "method": {"name": "HSE06 supercell at one k-point, with the atoms held where r²SCAN left them after a search in PBEsol, and corrected for its size", "program": "VASP 6.6.1, with our DFT code for the band gap and the permittivities, and pydefect 0.10.1 for the correction", "known_error": "This sort of defect wasn't checked systematically, but donors' levels deeper than 0.1 eV were 0.3 eV from measured ones on average, and anion vacancies' 0.5 eV."}, "notes": ["Charges from +4 to −2 were calculated, in a supercell of 72 atoms whose images lie 9.9 Å apart. There, at one mean-value k-point, away from Γ, VASP relaxed 25 defect structures with PBEsol, and then, with r²SCAN, the best at each charge that the defect held. A relaxation stops, often at its first step in the second functional, once it is predicted to gain under 4 meV more in the first or 8 meV in the second, and that gain is counted. One that runs out of steps may have up to 50 meV left. The size correction (after Kumagai and Oba) uses a static permittivity of 13.4 to 18.7 by axis.", "This La has no valence electron left to give once the defect's charge is −2, so at 0 and +4 the further holes are on the host's atoms. Only the nearest neighbours are listed, so longer bonds may be left out.", "In such a compound of V, HSE06's gap may be too wide as well as too narrow, and the levels' depths err with it.", "The remaining notes are on the crystal's structure and ground state.", "A real form can lie above another if it is made at high pressure or temperature. DFT can also misrank two forms, as r²SCAN puts rutile above anatase, and hcp Co above bcc.", "In our tests on thirteen oxides of pentavalent V, the gap in r²SCAN was from 13% narrower than the measured one to 30% wider, and more often wider."], "caution": "Some of these results are doubtful; see the notes after them.", "values": {"host_band_gap_eV": 5.15, "stable_charges": null, "transition_levels": [{"charges": "+4/+1", "above_valence_band_eV": null, "below_conduction_band_eV": null}, {"charges": "+1/0", "above_valence_band_eV": null, "below_conduction_band_eV": null}, {"charges": "0/-2", "above_valence_band_eV": null, "below_conduction_band_eV": null}]}, "structure": {"cell": {"a": 6.724, "b": 7.29, "c": 8.4, "beta": 125.73}, "sites": [["La", "4e", 0.1756, 0.1564, 0.2781], ["V", "4e", 0.3138, 0.6649, 0.1988], ["O", "4e", 0.1116, 0.6562, 0.6141], ["O", "4e", 0.1814, 0.0016, 0.7541], ["O", "4e", 0.3424, 0.6054, 0.0181], ["O", "4e", 0.391, 0.2202, 0.1183]], "relaxed_in": "r²SCAN", "starting_structure": "a measured one from the Crystallography Open Database"}, "ground_state": {"method": "r²SCAN", "program": "our DFT code", "energy_above_hull_meV_per_atom": 10, "magnetic_order": "none"}, "notes_on_the_results": {"notes": ["VASP then ran HSE06 on seven of the defect's structures and on the perfect cell, with the atoms held. Those are the states that were stable in r²SCAN or might become so, with any other spin that lay lowest in PBEsol but that neither of the two could hold, and the hybrid hasn't tested any other charge. The valence-band top is the perfect cell's highest level, moved by r²SCAN's step from its k-point to the true top, and the gap of 5.2 eV is HSE06's by our DFT code.", "The study in r²SCAN has these doubts. The closed shell at a charge of +2 came out unstable beside a stable open one, from whose structure it wasn't started. So a lower form or spin of it may have been missed, and its energy and levels aren't settled. The closed shell at a charge of 0 came out unstable beside a stable open one, from whose structure it wasn't started. So a lower form or spin of it may have been missed, and its energy and levels aren't settled. That charge may be the lowest in mid-gap, so the energy there isn't settled. A separate search, for the crystal's doping limits, found this defect lower, with a formation energy at the valence-band top of 12.48 eV at a charge of −3. So which charges are stable isn't settled, nor is any level or energy that this undercuts. The hybrid ran only on its structures, so a level beside a charge of +2, 0 and −3 isn't settled here either.", "As the Fermi level rises through the gap, the defect's charge seems to go from +4 to +1, then 0, then −2. (+4/+1) isn't settled, and came out 1.60 eV above the valence-band top and 3.55 eV below the conduction-band bottom. It takes more than one electron at once (negative U), and there the charge +3 lies 0.26 eV higher and +2 lies 0.59 eV higher. (+1/0) isn't settled, and came out 2.22 eV above the valence-band top and 2.93 eV below the conduction-band bottom. (0/−2) isn't settled, and came out 2.30 eV above the valence-band top and 2.85 eV below the conduction-band bottom. It takes more than one electron at once (negative U), and there the charge −1 lies 0.31 eV higher.", "Counting from the valence-band top, the study from r²SCAN's energies, in the same gap, has (+4/+1) at 1.38 eV; (+1/−2) at 2.17 eV. Not all of that study's levels are settled.", "At a charge of −2, it has 4 O at 2.21 to 2.41 Å, where V had 4 O at 1.69 to 1.72 Å, and lies 0.6 Å off the site, and one O atom has moved 1.2 Å away from the defect's site. At a charge of 0, it has 4 O at 2.14 to 2.44 Å, where V had 4 O at 1.69 to 1.72 Å, and lies 0.9 Å off the site, and 2 O atoms have moved 1.2 to 1.3 Å off their sites, and two O have formed a bond of 1.50 Å. At a charge of +1, with one unpaired electron and 93% of the atoms' spin on three O, it has 5 O at 2.12 to 2.52 Å, where V had 4 O at 1.69 to 1.72 Å, and lies 1.0 Å off the site, and one O atom has moved 2.4 Å off its site, and two O have formed a bond of 1.38 Å. At a charge of +4, it has 9 O at 2.39 to 2.75 Å, where V had 4 O at 1.69 to 1.72 Å, and lies 1.6 Å off the site, and 2 O atoms have moved 1.1 to 1.5 Å off their sites, and two O have formed a bond of 1.46 Å.", "At a charge of +1, HSE06 leaves a force of 1.9 eV/Å, net of any in the perfect cell, on an atom, so that state might gain up to some tenths of an eV by relaxing.", "At a charge of +2 at least one starting structure didn't settle, or rearranged the whole cell, and is left out. Where La has a partly filled d or f shell, its levels are less sure, since its structures and spins come from semilocal functionals, and a hybrid too can misplace such a shell.", "The remaining notes are on the crystal's structure and ground state.", "The crystal lies 10 meV per atom above another structure of this formula, one from the Materials Project in space group I4_1/amd."]}, "run_times": {"this_property": ["Our DFT code, r²SCAN single point (24 atoms, 36 k-points): 26 s on 4 vCPUs (Intel Xeon).", "Our DFT code, HSE06 single point with band energies (24 atoms, 20 k-points, bands at 3 k-points): 2.5 min on 16 vCPUs (AMD EPYC).", "Our DFT code, r²SCAN single point with band energies (24 atoms, 60 k-points, bands at 4 k-points): 11 s on 16 vCPUs (AMD EPYC).", "Our DFT code, r²SCAN DFPT Γ-point phonons, permittivity and Born charges with their ground state (24 atoms, 36 k-points, further k-points of its own for the field's response): 1.7 min on 16 vCPUs (AMD EPYC).", "pydefect, finite-size charge corrections, 32 runs: 2 to 4 s each on 4 vCPUs, summing to 70 s.", "Its runs, timed or not, include those on the perfect crystal, and the semilocal search for the defect's structures."]}}